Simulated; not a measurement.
{"formula": "Nb3Ru2Ir", "space_group": "Cmmm", "property": "relaxed structure and formation energy", "method": {"name": "r²SCAN", "program": "dft", "known_error": "On alloys and other crystals with few anions or none in our tests, it missed measured formation enthalpies by 0.05 eV per atom and volumes by 1.5% on average. Its competing phases and elements may have used any of our builds. Put on one zero, their energies agreed within 0.13 meV per atom in nine of ten, but about one magnetic run in fifty ended in another state."}, "notes": ["A learned potential took the relaxation's first steps, and DFT finished it. No distortion of lower symmetry was looked for, except any that an order of spins or orbitals brings, so the crystal may be unstable against one.", "The values with spin–orbit coupling rest on a further run, with no atom moved. All the others leave it out.", "The hull is built from a list of measured and predicted phases of these elements, in the same method. Most of those were relaxed by a learned potential and then loosely by DFT, which in a few left the potential's cell as it was.", "In our tests the cohesive energies of 22 transition metals missed by 0.4 eV per atom on average, and a compound carries its elements' errors in proportion.", "The states at the Fermi level are averaged over about 0.1 eV.", "A label such as Nb1 counts that element's sites, in the structure's order.", "The formation energy is relative to bcc Nb, hcp Ru and fcc Ir.", "Our list of phases has no other structure of this formula, so none was compared."], "values": {"formation_energy_eV_per_atom": -0.306, "energy_above_hull_meV_per_atom": 107, "cohesive_energy_eV_per_atom": 6.81, "band_gap_eV": 0.0, "states_at_fermi_level_per_eV_per_atom": 1.12, "unenhanced_sommerfeld_coefficient_mJ_per_K2_per_mol_of_atoms": 2.64, "density_g_per_cm3": 11.76, "volume_Å3_per_atom": 15.85, "magnetic_order": "none", "formation_energy_with_spin_orbit_eV_per_atom": -0.307, "band_gap_with_spin_orbit_eV": 0.0, "states_at_fermi_level_with_spin_orbit_per_eV_per_atom": 1.13, "dimensions_of_bonding": 3, "is_polar": false, "nearest_neighbours_Å": {"Nb–Ru": 2.73, "Nb–Ir": 2.78}, "neighbours": {"Nb1": "6 Ru (4 at 2.75 and 2 at 2.78 Å), 2 Ir at 2.80 Å and 4 Nb at 2.96 Å [cuboctahedron]", "Nb2": "5 Ru (3 at 2.73, 1 at 2.74 and 1 at 2.79 Å), 3 Ir (1 at 2.78 and 2 at 2.80 Å) and 5 Nb (2 at 2.96, 2 at 2.98 and 1 at 3.49 Å)", "Ru1": "8 Nb (4 at 2.73 and 4 at 2.75 Å) and 4 Ru at 2.97 Å [cuboctahedron]", "Ru2": "8 Nb (4 at 2.78 and 4 at 2.79 Å) and 4 Ir at 2.99 Å [cuboctahedron]", "Ru3": "8 Nb (4 at 2.73, 2 at 2.74 and 2 at 2.75 Å) and 4 Ru at 2.97 Å [cuboctahedron]", "Ir": "8 Nb (2 at 2.78 and 6 at 2.80 Å), 2 Ir at 2.93 Å and 2 Ru at 2.99 Å [cuboctahedron]"}, "lowest_mixture_of_other_formulas": [{"formula": "Nb6Ru5Ir", "space_group": "Cm", "share_of_atoms": 0.737, "formation_energy_eV_per_atom": -0.364, "structure_is_by_analogy": true}, {"formula": "Nb2RuIr3", "space_group": "Cmmm", "share_of_atoms": 0.158, "formation_energy_eV_per_atom": -0.595, "structure_is_from": "Alexandria"}, {"formula": "Nb3Ir", "space_group": "Pm-3n", "share_of_atoms": 0.105, "formation_energy_eV_per_atom": -0.487, "structure_is_from": "the Materials Project"}], "energy_above_that_mixture_meV_per_atom": 107}, "structure": {"cell": {"a": 4.195, "b": 12.605, "c": 7.193}, "sites": [["Nb", "4k", 0, 0, 0.2468], ["Nb", "8n", 0, 0.3339, 0.2428], ["Ru", "2b", 0.5, 0, 0], ["Ru", "2c", 0.5, 0, 0.5], ["Ru", "4i", 0, 0.1664, 0], ["Ir", "4j", 0, 0.1688, 0.5]], "relaxed_in": "r²SCAN", "before_relaxation": {"source": "a calculated one from the Alexandria database", "space_group": "Cmmm", "cell": {"a": 4.204, "b": 12.635, "c": 7.3}, "sites": [["Nb", "4k", 0, 0, 0.2465], ["Nb", "8n", 0, 0.3331, 0.2432], ["Ru", "2b", 0.5, 0, 0], ["Ru", "2c", 0.5, 0, 0.5], ["Ru", "4i", 0, 0.1663, 0], ["Ir", "4j", 0, 0.1684, 0.5]]}}, "notes_on_the_results": {"notes": ["No lower state came from starting with parallel or opposed spins."]}, "run_times": {"relaxation_and_ground_state": ["The learned potential PET-MAD, first guess at the structure, which DFT may not use (12 atoms): 13 s on 4 vCPUs (AMD EPYC).", "r²SCAN single point, 17 runs (12 atoms): from 6 s (192 k-points, light settings) to 88 s (162 k-points, spin-polarised, light settings) on 4 vCPUs, summing to 11 min.", "r²SCAN single point, 5 runs: from 11 s (12 atoms, 162 k-points, spin-polarised, light settings) to 55 s (24 atoms, 96 k-points, spin-polarised, light settings) on 16 vCPUs, summing to 1.9 min.", "r²SCAN relaxation, 2 runs (12 atoms): 32 s (225 k-points, 6 steps) and 32 s (480 k-points, 4 steps) on 16 vCPUs (Intel Xeon).", "r²SCAN single point with band energies (12 atoms, 240 k-points, bands at 208 k-points): 15 s on 16 vCPUs (Intel Xeon).", "r²SCAN single point with density of states (12 atoms, 96 k-points, 768-point k-mesh for the density of states): 16 s on 16 vCPUs (Intel Xeon).", "r²SCAN+SOC single point with density of states (12 atoms, 96 k-points, 768-point k-mesh for the density of states): 44 s on 16 vCPUs (Intel Xeon).", "Together these used 1.9 vCPU-hours."]}}